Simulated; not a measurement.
{"material": "amorphous SiO₂/largely crystalline HfO₂ with an oxide layer of 50% Al and 50% Eu", "family": "dipole layers between amorphous silica and largely crystalline hafnia", "design": {"dopant": "Eu", "codopant": "Al", "share": 50}, "added_cations_1e14_per_cm2": {"Al": 3.63, "Eu": 3.63}, "method": "Learned potentials made this structure. NEP89 quenched the two films, and PET-MAD relaxed them, and then, with every mass set to 25 u, melted the middle of the stack at 5000 K, held it at 3200 K for 4.5 ps, cooled it to 1400 K in 9 ps and then to 100 K, and relaxed it. r²SCAN in VASP at 420 eV (PAW, Γ point, dipole correction) then relaxed it for up to 12 steps, towards 0.12 eV/Å. Atoms tagged 0 stayed where the potentials put them, and those tagged 2 moved as one body. A threshold shift is the vacuum step of a blank, which is the same stack with a layer of HfO₂, less this stack's. The learned potential is poor for open 4f shells, so it melted Y in place of Eu, and only the DFT relaxation tells the two apart. There Eu is trivalent, with its 4f electrons held in the core, so their levels are left out of the gap. Our DFT code has no PAW file of Eu, Gd or Yb with 4f in the core, so VASP calculated these cells. The undoped ones are our DFT code's.", "check_against_measurements": "This method missed its check: for six elements, differences between mean shifts were 0.32 V off, where 0.25 was allowed and predicting no change gives 0.44. That supports a large change's direction, and not its size. The other quantities are unchecked. Measured with Al alone, in other stacks: +40 mV for each 10¹⁴/cm² (Suarez-Segovia et al., IEEE Electron Device Letters), and +0.12 V for 0.56 nm of its oxide (Zheng et al., IEEE Transactions on Electron Devices, 2022). No measured shift was compared for Eu.", "limits": "There is no silicon channel, gate metal or fixed charge, and the layer was put at the interface by hand. The potentials have no explicit long-range electrostatics. PET-MAD's energies favour large dipoles more than r²SCAN's do, so it probably exaggerates differences between layers. The slab's free faces can set its gap. The melt's height is fixed by an assumed volume for each oxide, which the added thickness mostly repeats.", "note": "This is one small glass. Its step scatters from glass to glass by 0.6 to 1.2 V, depending on the layer, so only the mean of many is a prediction. A state's shares are of its weight inside VASP's PAW spheres, and another division would give other shares.", "zero_of_the_shifts": "The blank only adds HfO₂ to HfO₂, which should shift nothing, yet its vacuum step lies 0.26 ± 0.05 V from that of the stack with no layer, for an unknown cause. So the zero of these shifts is unsure by about that much, and those from the blank were mostly more negative than the measured ones. This layer's mean shift is negative from the blank and positive from the stack with no layer, so the calculation doesn't show which way it moves a threshold.", "threshold_shift_of_all_cells_V": {"mean": -0.202, "standard_error": 0.072, "cells": 128, "mean_from_the_stack_with_no_layer": 0.062}, "r2SCAN": {"vacuum_step_hafnia_less_silica_eV": -0.914, "slab_gap_eV": 4.372, "highest_filled_state_shares": {"O": 0.93, "Si": 0.01, "Hf": 0.06, "Al": 0.0, "Eu": 0.01}, "lowest_empty_state_shares": {"O": 0.18, "Si": 0.0, "Hf": 0.73, "Al": 0.0, "Eu": 0.08}, "threshold_shift_V": 0.46, "largest_force_left_eV_per_angstrom": 0.079, "dopants": {"Al": {"effective_coordination_number": 4.08, "oxygen_bond_angstrom": 1.789, "share_of_its_oxygens_on_Si": 0.41, "share_of_its_oxygens_on_Hf": 0.65}, "Eu": {"effective_coordination_number": 5.91, "oxygen_bond_angstrom": 2.338, "share_of_its_oxygens_on_Si": 0.25, "share_of_its_oxygens_on_Hf": 0.85}}, "Si_O_Si_bridges": 39, "oxygens_on_one_Si": 18, "O_O_bonds": 0}, "structure_from_the_learned_potentials": {"cell_angstrom": [10.5, 10.5, 29.0], "elements": "O O Si Si Si O O O Si O O Si O O Si O Si O Si Si O O O O O Si O Si O O O O Si O Si Si O O Si O O O O Si O O O O O O Si O O Si O O O O O O Si O Si O Si Si O O O Si Si O O O O O O O Hf O O Hf O Hf O Hf Hf O Hf O Hf Hf O O Hf O O O Hf O O O O O O Hf O O Hf O O Hf O O Hf O Hf O Hf O Hf Hf Hf O Hf O Hf O O O Hf O O O O O O O O O Hf O O Hf O O O Al O O O Al O Eu O Eu Al O Eu O O Eu Al O", "tags": "11100011100110011011101000011110000000100010011110101111001111101011100022111121112122111221121122212221122111211111211112212211121212112211111211111111111111111111", "positions_angstrom": [[6.278, 0.342, 10.932], [9.325, 0.409, 10.957], [0.437, 6.294, 10.838], [5.177, 0.056, 6.838], [10.236, 8.836, 7.224], [8.065, 0.122, 8.537], [1.672, 0.537, 15.42], [2.391, 9.208, 9.736], [10.288, 2.217, 17.624], [1.141, 4.42, 7.617], [4.697, 5.555, 5.657], [1.599, 4.473, 15.354], [0.228, 2.228, 12.443], [2.021, 5.082, 5.253], [1.091, 3.98, 6.051], [9.367, 6.638, 11.112], [5.024, 6.279, 11.464], [6.965, 6.523, 6.801], [8.975, 9.924, 9.658], [4.779, 4.094, 9.318], [1.089, 6.361, 9.357], [5.476, 10.496, 8.401], [7.852, 6.778, 9.126], [4.266, 1.364, 6.439], [8.49, 2.088, 6.808], [3.159, 6.142, 5.783], [2.283, 10.496, 5.467], [5.312, 0.921, 9.787], [1.106, 8.174, 14.38], [1.176, 1.025, 10.311], [5.218, 4.897, 10.655], [9.384, 10.019, 6.428], [2.674, 8.983, 5.981], [4.204, 9.258, 6.558], [2.622, 1.268, 6.451], [8.585, 3.684, 6.464], [8.774, 4.814, 7.645], [2.877, 6.382, 7.37], [2.392, 0.353, 9.512], [6.706, 0.15, 6.232], [2.934, 7.616, 5.099], [1.292, 8.655, 6.813], [3.38, 9.062, 12.289], [8.154, 0.487, 6.959], [1.854, 2.555, 5.873], [6.546, 6.972, 11.425], [3.178, 4.468, 9.155], [9.078, 6.406, 15.402], [5.33, 2.557, 9.456], [9.471, 7.399, 7.031], [7.367, 3.305, 13.433], [7.084, 4.106, 5.874], [0.696, 4.858, 11.424], [0.305, 0.87, 11.647], [7.411, 3.233, 15.055], [0.524, 4.773, 14.137], [10.009, 3.853, 5.618], [5.543, 4.683, 8.021], [3.825, 7.099, 10.677], [8.105, 8.881, 10.572], [7.93, 7.26, 10.638], [6.193, 4.364, 13.167], [2.788, 8.312, 11.045], [2.164, 1.002, 8.011], [5.552, 5.496, 14.172], [2.068, 5.464, 8.434], [1.213, 7.606, 11.577], [3.752, 0.797, 10.218], [9.613, 3.349, 18.571], [8.352, 6.4, 7.663], [6.032, 5.204, 6.547], [10.206, 9.215, 8.804], [9.402, 3.367, 22.256], [1.896, 10.227, 21.637], [7.66, 4.531, 20.315], [8.938, 8.471, 13.133], [8.827, 4.066, 13.257], [3.985, 8.783, 16.165], [3.338, 8.628, 22.086], [7.811, 4.471, 17.084], [5.359, 3.942, 18.65], [8.631, 5.297, 18.721], [9.98, 8.711, 23.901], [5.807, 3.779, 20.715], [1.926, 1.632, 23.562], [3.107, 1.591, 21.899], [5.657, 10.239, 16.057], [4.948, 5.622, 21.054], [7.56, 10.5, 12.564], [4.155, 3.409, 22.052], [8.713, 1.448, 22.052], [0.668, 0.11, 19.933], [7.471, 6.91, 18.8], [6.837, 4.783, 22.797], [5.963, 0.089, 21.037], [4.867, 7.313, 18.736], [9.792, 7.061, 22.015], [7.239, 7.774, 23.827], [5.964, 6.647, 22.876], [4.668, 1.558, 20.2], [9.907, 10.202, 21.761], [1.531, 3.583, 21.763], [2.007, 8.679, 23.716], [6.931, 1.982, 21.199], [6.581, 9.657, 14.108], [0.653, 6.954, 23.476], [1.75, 6.843, 21.777], [6.979, 9.325, 19.8], [9.129, 4.424, 15.412], [2.293, 5.042, 19.62], [1.919, 5.058, 23.785], [6.09, 3.304, 16.728], [4.259, 0.693, 14.84], [10.476, 8.764, 19.635], [0.803, 3.506, 19.847], [7.082, 8.888, 16.578], [8.746, 5.271, 22.017], [6.571, 6.678, 14.548], [3.455, 1.423, 18.563], [9.847, 2.311, 16.058], [1.039, 7.001, 19.709], [3.05, 5.204, 22.077], [0.538, 3.416, 23.457], [2.194, 10.326, 18.508], [8.409, 8.57, 22.422], [9.922, 1.45, 23.744], [3.551, 8.741, 18.172], [10.204, 5.255, 20.275], [1.362, 2.508, 18.016], [7.406, 10.364, 22.42], [7.906, 8.068, 14.87], [9.943, 5.241, 23.797], [2.152, 1.816, 20.158], [5.423, 8.419, 21.639], [7.419, 7.017, 21.369], [2.841, 8.302, 20.173], [3.968, 6.794, 23.137], [4.334, 0.052, 22.324], [10.11, 1.748, 20.48], [9.993, 0.616, 17.922], [10.174, 0.301, 15.533], [9.663, 8.944, 16.179], [3.918, 2.446, 16.908], [0.714, 10.3, 23.35], [9.04, 0.418, 14.008], [2.101, 7.255, 17.947], [2.539, 5.666, 15.891], [0.025, 3.904, 12.674], [4.535, 6.151, 13.032], [0.388, 4.63, 16.513], [4.741, 10.403, 18.069], [3.026, 1.754, 15.482], [0.79, 10.131, 12.553], [3.755, 5.515, 17.884], [10.017, 6.745, 18.192], [0.606, 7.041, 16.207], [6.25, 7.578, 19.959], [7.236, 1.932, 12.692], [2.928, 9.437, 14.302], [2.331, 3.169, 14.851], [5.118, 4.762, 15.593], [8.608, 8.712, 18.212], [0.196, 8.527, 12.939], [6.512, 1.399, 16.71]]}, "structure_after_r2SCAN": {"cell_angstrom": [10.5, 10.5, 29.0], "elements": "O O Si Si Si O O O Si O O Si O O Si O Si O Si Si O O O O O Si O Si O O O O Si O Si Si O O Si O O O O Si O O O O O O Si O O Si O O O O O O Si O Si O Si Si O O O Si Si O O O O O O O Hf O O Hf O Hf O Hf Hf O Hf O Hf Hf O O Hf O O O Hf O O O O O O Hf O O Hf O O Hf O O Hf O Hf O Hf O Hf Hf Hf O Hf O Hf O O O Hf O O O O O O O O O Hf O O Hf O O O Al O O O Al O Eu O Eu Al O Eu O O Eu Al O", "tags": "11100011100110011011101000011110000000100010011110101111001111101011100022111121112122111221121122212221122111211111211112212211121212112211111211111111111111111111", "positions_angstrom": [[6.347, 0.437, 10.912], [9.373, 0.482, 10.922], [0.457, 6.393, 10.794], [5.177, 0.056, 6.838], [10.236, 8.836, 7.224], [8.065, 0.122, 8.537], [1.815, 0.8, 15.312], [2.396, 9.249, 9.673], [10.478, 2.518, 17.534], [1.141, 4.42, 7.617], [4.697, 5.555, 5.657], [1.733, 4.717, 15.249], [0.295, 2.368, 12.368], [2.021, 5.082, 5.253], [1.091, 3.98, 6.051], [9.388, 6.706, 11.12], [5.028, 6.325, 11.421], [6.965, 6.523, 6.801], [8.997, 9.958, 9.654], [4.776, 4.111, 9.32], [1.086, 6.425, 9.3], [5.476, 10.496, 8.401], [7.884, 6.799, 9.124], [4.266, 1.364, 6.439], [8.49, 2.088, 6.808], [3.159, 6.142, 5.783], [2.283, 10.496, 5.467], [5.336, 0.952, 9.774], [1.265, 8.371, 14.269], [1.21, 1.118, 10.258], [5.224, 4.918, 10.654], [9.384, 10.019, 6.428], [2.674, 8.983, 5.981], [4.204, 9.258, 6.558], [2.622, 1.268, 6.451], [8.585, 3.684, 6.464], [8.774, 4.814, 7.645], [2.877, 6.382, 7.37], [2.418, 0.389, 9.503], [6.706, 0.15, 6.232], [2.934, 7.616, 5.099], [1.292, 8.655, 6.813], [3.484, 9.128, 12.152], [8.154, 0.487, 6.959], [1.854, 2.555, 5.873], [6.538, 7.03, 11.371], [3.173, 4.48, 9.166], [9.154, 6.642, 15.329], [5.327, 2.578, 9.433], [9.471, 7.399, 7.031], [7.468, 3.498, 13.392], [7.084, 4.106, 5.874], [0.78, 4.96, 11.354], [0.349, 0.996, 11.596], [7.535, 3.446, 15.014], [0.62, 4.956, 14.047], [10.009, 3.853, 5.618], [5.543, 4.683, 8.021], [3.81, 7.098, 10.61], [8.132, 8.927, 10.562], [7.944, 7.312, 10.627], [6.329, 4.599, 13.148], [2.818, 8.348, 10.968], [2.164, 1.002, 8.011], [5.645, 5.722, 14.132], [2.068, 5.464, 8.434], [1.237, 7.711, 11.517], [3.78, 0.815, 10.217], [9.821, 3.671, 18.474], [8.352, 6.4, 7.663], [6.032, 5.204, 6.547], [10.206, 9.215, 8.804], [9.593, 3.711, 22.152], [2.088, 10.572, 21.534], [7.853, 4.856, 20.228], [9.036, 8.685, 13.1], [8.938, 4.228, 13.205], [4.175, 9.048, 16.115], [3.53, 8.972, 21.982], [7.972, 4.727, 17.021], [5.545, 4.2, 18.6], [8.8, 5.599, 18.634], [10.172, 9.056, 23.797], [6.015, 4.114, 20.658], [2.118, 1.977, 23.458], [3.299, 1.936, 21.796], [5.806, 10.503, 16.013], [5.154, 5.972, 20.956], [7.643, 10.714, 12.53], [4.347, 3.754, 21.948], [8.905, 1.793, 21.948], [0.862, 0.446, 19.846], [7.637, 7.198, 18.729], [7.029, 5.128, 22.693], [6.147, 0.426, 20.955], [5.059, 7.664, 18.657], [9.984, 7.406, 21.911], [7.431, 8.119, 23.723], [6.155, 6.992, 22.772], [4.836, 1.856, 20.121], [10.098, 10.547, 21.657], [1.723, 3.928, 21.659], [2.199, 9.024, 23.612], [7.109, 2.327, 21.12], [6.68, 9.885, 14.063], [0.845, 7.298, 23.372], [1.942, 7.187, 21.673], [7.159, 9.659, 19.726], [9.255, 4.66, 15.331], [2.464, 5.376, 19.522], [2.111, 5.403, 23.681], [6.272, 3.54, 16.696], [4.439, 0.96, 14.777], [10.719, 9.087, 19.577], [0.996, 3.841, 19.752], [7.213, 9.144, 16.501], [8.938, 5.615, 21.913], [6.605, 6.97, 14.449], [3.638, 1.739, 18.485], [10.002, 2.586, 15.97], [1.221, 7.31, 19.631], [3.242, 5.548, 21.973], [0.73, 3.76, 23.353], [2.386, 10.656, 18.449], [8.601, 8.915, 22.318], [10.114, 1.795, 23.64], [3.717, 9.057, 18.114], [10.382, 5.571, 20.198], [1.556, 2.816, 17.913], [7.598, 10.709, 22.316], [7.997, 8.295, 14.82], [10.134, 5.586, 23.693], [2.34, 2.169, 20.065], [5.615, 8.763, 21.535], [7.614, 7.362, 21.282], [3.05, 8.637, 20.091], [4.16, 7.139, 23.034], [4.526, 0.396, 22.22], [10.308, 2.087, 20.389], [10.196, 0.92, 17.856], [10.315, 0.594, 15.41], [9.793, 9.254, 16.046], [4.098, 2.72, 16.81], [0.906, 10.645, 23.246], [9.142, 0.685, 13.917], [2.28, 7.578, 17.871], [2.681, 5.921, 15.746], [0.119, 4.038, 12.623], [4.553, 6.25, 12.998], [0.523, 4.906, 16.409], [4.899, 10.71, 17.99], [3.186, 2.007, 15.398], [0.889, 10.283, 12.499], [3.98, 5.831, 17.731], [10.185, 7.052, 18.153], [0.758, 7.304, 16.131], [6.422, 7.9, 19.88], [7.277, 2.138, 12.633], [3.115, 9.649, 14.185], [2.472, 3.41, 14.76], [5.276, 5.007, 15.58], [8.796, 9.053, 18.15], [0.285, 8.692, 12.884], [6.695, 1.644, 16.691]]}, "run_times": ["melt and quench of 2 cells with the learned potential PET-MAD, 64 runs (164 atoms): 2,429 to 6,359 s each on 4 vCPUs (AMD EPYC, Intel Xeon).", "r²SCAN relaxation in VASP, 128 runs (164 atoms): 1,006 to 4,947 s each on 16 vCPUs (AMD EPYC, Intel Xeon).", "HSE06 single point in VASP, 4 runs (164 atoms): 1,212 to 1,855 s each on 16 vCPUs (AMD EPYC)."]}